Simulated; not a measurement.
{"property": "adsorption energy", "adsorbate": "SiMe3Cl", "adsorbate_name": "chlorotrimethylsilane", "adsorbate_formula": "C3H9ClSi", "surface": "bare Cu(110)", "series": ["Adsorption of SiMe3Cl on bare Cu, changing the face"], "definition": "The energy of the slab with one adsorbate, less those of the relaxed clean slab and the free adsorbate, so that a negative one means binding. It has no zero-point, thermal or spin–orbit term.", "method": "Plane-wave PAW DFT, with a dipole correction and Gaussian smearing of 0.2 eV, extrapolated to none. r²SCAN+rVV10 relaxed the slabs at a cutoff of 570 eV with a shifted 2×2 mesh, and their energies are single points with a shifted 4×4 mesh. rev-vdW-DF2 and vdW-DF2 each relaxed the lowest structure and its references again, with no search of its own (so a looser form may be lower in it) and with the slab scaled to its own lattice, at 510 eV (570 for vdW-DF2). The free adsorbate is in a box, at Γ with 0.01 eV of smearing, relaxed from a conformer that the learned potential OrbMol chose. The DFT code's cutoffs are the middle of a smooth edge, and its single points have its search for lower electronic states. The slab's runs have no spin.", "slab": "The slab was cut from the bulk crystal, with 6 atomic layers. The lowest 2 are held at the bulk's places. Its cell has 72 Cu, and one adsorbate on one side, which is 0.93 per nm².", "search": "The learned potential PET-MAD with D3 and another learned potential proposed poses from 240 starts and 48 further moves. DFT took a few steps in 10 trials, and went on to relax 5. The search was for the whole molecule, and didn't look for its reactions, whose products may lie much lower. Starts were put in contact, so a barrier may lie between the gas and a structure here.", "known_errors": "Against 16 measured energies of NH₃ and small organic molecules on Cu, Ag, Au and Pt, r²SCAN+rVV10 failed our check. It missed them by 0.22 eV on average (31% of their mean), always binding too strongly, and changes between like cases by 0.22 eV (42%). The other methods' errors in the energies were 11% in rev-vdW-DF2, 34% in vdW-DF2 and 55% in RPBE (4 cases). None of those adsorbates had Cl or Si. Against the RPA on its own structures, on Cu, Ru, Mo and TiN, r²SCAN+rVV10 bound molecules more strongly by 0.42 eV on average (44%, in 38 cases), and atoms and radicals by 0.45 eV (12%, in 17). rev-vdW-DF2 did so by 21% and 13%. In 70 random cases, two searches that were at least as thorough as this one differed by over 0.05 eV in five (by up to 1.2 eV, or about 50%), and in a sixth only one of them found a minimum with the molecule whole. So a lower structure is missed in a few per cent or more. In 25 cases, 1.3 to 2 times the area moved the energy by 0.02 eV on average (1%), and 0.19 at most. On ten metallic faces two more held layers moved CO's and O's energies by 0.06 eV on average (2%), and by 0.13 at most.", "adsorption_energy_eV": {"r²SCAN+rVV10": -0.74, "rev-vdW-DF2": -0.57, "vdW-DF2": -0.44}, "agreement": "The 3 functionals agree on the sign. They span 0.30 eV, or 41% of r²SCAN+rVV10's value.", "log10_of_the_desorption_rate_per_s": {"about": "Only an estimate, which takes the binding energy for the barrier. Its prefactor of 1e16 per second is assumed, and could be off by two or three powers of ten. Each 0.1 eV of error in the energy is about another, and r²SCAN+rVV10 mostly binds too strongly, so the true rate is probably higher, and may lie outside the range. A reaction may come first.", "150 °C": {"r²SCAN+rVV10": 7, "range_over_the_functionals": [7, 11]}, "300 °C": {"r²SCAN+rVV10": 9, "range_over_the_functionals": [9, 12]}}, "in_r²SCAN+rVV10": {"geometry": {"about": "A bond here is a distance within 0.4 Å of the sum of two covalent radii, or 0.3 Å with H.", "binding": "Its Cl is bonded to 1 Cu of the surface.", "bonds_to_the_surface": {"adsorbate Cl (which had bonds to 1 Si) to surface Cu": {"ang": [2.42], "bond_index_ICOBI": [0.12]}}, "height_of_its_lowest_Cl_over_the_outermost_Cu_ang": 2.44, "its_most_changed_bonds_free_and_adsorbed_ang": {"Si–Cl": [[2.081, 2.131]]}, "largest_move_in_the_slab_but_for_H_ang": {"Cu": 0.06}, "shortest_distance_to_its_periodic_images_ang": 5.26}, "parts_of_the_energy_eV": {"straining_the_slab": 0.02, "straining_the_adsorbate": 0.03, "between_its_periodic_images_without_the_slab": 0.0, "joining_the_two_in_those_shapes": -0.79}, "rVV10's_term_within_the_whole_eV": -0.39, "bader_charges_e": {"net_on_the_adsorbate's_atoms": -0.01, "at_its_closest_bonds_before_and_after": {"adsorbate Cl (which had bonds to 1 Si)": [-0.81, -0.77], "surface Cu": [-0.01, 0.13]}}, "dipole_of_the_free_adsorbate_debye": 2.26, "work_function_clean_and_covered_eV": [4.53, 3.5], "d_band_centre_of_the_clean_site_from_the_fermi_level_eV": {"Cu": -2.44}, "other_relaxed_structures": [{"binding": "Its H is near enough to the surface's Cu for a long or partial bond.", "closest_bonds": ["adsorbate H (which had bonds to 1 C) to surface Cu, 2.16 Å"], "energy_from_the_same_zero_eV": -0.49}], "structure": {"about": "In Å, from the slab's nearest atom, with z along the outward normal.", "cell_ang": [[10.07, 0.0, 0.0], [0.0, 10.681, 0.0], [0.0, 0.0, 27.0]], "adsorbate": ["Si -0.08 -1.35 3.56", "C 1.33 -2.46 3.11", "H 1.30 -3.39 3.69", "H 1.28 -2.74 2.05", "H 2.30 -1.98 3.28", "C -1.73 -2.07 3.14", "H -1.91 -2.99 3.70", "H -2.54 -1.37 3.35", "H -1.78 -2.32 2.07", "C 0.02 -0.74 5.31", "H -0.78 -0.03 5.53", "H -0.08 -1.58 6.00", "H 0.98 -0.26 5.51", "Cl 0.14 0.41 2.38"], "nearest_atoms_of_the_slab": ["Cu 0.00 0.00 0.00", "Cu -2.52 -3.57 -0.07", "Cu 2.52 -3.57 -0.07", "Cu 0.00 -3.57 -0.08", "Cu -2.54 0.01 -0.08", "Cu -1.26 -1.78 -1.20", "Cu 1.26 -1.78 -1.20", "Cu 2.54 0.00 -0.08", "Cu -3.78 -1.79 -1.19", "Cu 0.00 3.56 -0.07"]}}, "as_the_other_functionals_relaxed_it": {"rev-vdW-DF2": {"lattice_longer_by_percent": 1.3, "bond_from_its_Cl_to_Cu_ang": 2.46}, "vdW-DF2": {"lattice_longer_by_percent": 5.4, "binding": "Its Cl is near enough to the surface's Cu for a long or partial bond.", "distance_from_its_Cl_to_Cu_ang": 2.76}}, "orbital_levels_from_the_vacuum_eV": {"about": "An empty level within 1.2 eV of the vacuum is left out.", "r²SCAN+rVV10": {"free_adsorbate": {"highest_filled": -7.3}}}, "runs_below": "They are those on the slab with its adsorbate, and any that ran out of memory. The references' had like inputs, and are left out with their warnings. The first steps were stopped after six on purpose, which the DFT code can call a failure.", "run_times": ["relaxations with a learned potential, and not DFT (86 atoms): 13 s on one shared H100.", "search for poses with the learned potential PET-MAD-S 1.6.0 and D3 (86 atoms): 1,312 s on 16 vCPUs (AMD EPYC).", "r²SCAN+rVV10 first steps from several poses in the DFT code, 3 runs (86 atoms): 618 to 1,158 s each on 8 vCPUs (AMD EPYC).", "r²SCAN+rVV10 relaxation, 5 runs (86 atoms): 94 to 1,050 s each on 8 vCPUs (AMD EPYC, Intel Xeon).", "r²SCAN+rVV10 single point, 5 runs (86 atoms): 254 to 689 s each on 16 vCPUs (AMD EPYC, Intel Xeon).", "rev-vdW-DF2 relaxation (86 atoms): 1,231 s on 8 vCPUs (Intel Xeon).", "rev-vdW-DF2 single point (86 atoms): 131 s on 16 vCPUs (Intel Xeon).", "vdW-DF2 relaxation (86 atoms): 1,139 s on 8 vCPUs (Intel Xeon).", "vdW-DF2 single point (86 atoms): 111 s on 16 vCPUs (AMD EPYC)."]}